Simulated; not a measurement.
{"formula": "KNa2Bi", "space_group": "Fm-3m", "property": "spin–orbit splittings at the band edges", "method": {"name": "r²SCAN with spin–orbit coupling", "program": "dft", "known_error": "In our tests on 11 semiconductors with no atom heavier than tellurium, r²SCAN's split-off energies were typically 5% under the measured ones (in Carrier and Wei, arXiv:cond-mat/0403409), while its gaps are usually too narrow, and its spin splittings have had only one test against measurement (Sakano et al., arXiv:1205.3005)."}, "notes": ["The bands, and so the gap, were made self-consistent with spin–orbit coupling, with no atom moved.", "The crystal has an inversion, which with time reversal keeps every level twofold, so no band's spins are split.", "The remaining notes are on the crystal's structure and ground state.", "The ground state's two gaps alone don't show whether spin–orbit coupling has inverted the bands.", "Without spin–orbit coupling, the gap in r²SCAN+rVV10 of a compound of Pb, Bi or Po can be far wider than the real one, as it is in PbTe and Bi₂Te₃.", "With spin–orbit coupling a gap in r²SCAN+rVV10 is usually too narrow, unless the bands are inverted, so it needn't be nearer the real one than the gap without."], "caution": "Some of these results are doubtful; see the notes after them.", "values": {"r²SCAN_gap_without_the_coupling_eV": 0.63, "r²SCAN_gap_with_the_coupling_eV": 0.13, "valence_top_at": "Γ", "conduction_bottom_at": "Γ", "valence_spin_splitting_meV": 0, "valence_spin_splitting_coefficient_α_eV_Å": 0, "conduction_spin_splitting_meV": 0, "conduction_spin_splitting_coefficient_α_eV_Å": 0}, "structure": {"cell": {"a": 7.811}, "sites": [["K", "4a", 0, 0, 0], ["Na", "8c", 0.25, 0.25, 0.25], ["Bi", "4b", 0.5, 0.5, 0.5]], "relaxed_in": "r²SCAN+rVV10", "starting_structure": "a calculated one from the Materials Project"}, "ground_state": {"method": "r²SCAN+rVV10", "program": "dft", "energy_above_hull_meV_per_atom": 0, "magnetic_order": "none"}, "notes_on_the_results": {"notes": ["In so narrow a gap the coupling may have inverted the bands, which this calculation doesn't check.", "Without the coupling, the valence edge at Γ is a threefold level. With it, the edge there is fourfold, counting spins, and a twofold level lies 1.75 eV lower. That is large beside the gap at that point, which is 133 meV with the coupling and 628 meV without it. So the bands are near an inversion, and it isn't counted as a split-off energy.", "Without the coupling, the conduction edge isn't a threefold level that lies clear of the other bands, so it gets no split-off energy."]}, "run_times": {"this_property": ["r²SCAN single point, 2 runs (4 atoms): 4 s (4×4×4 k-mesh) and 4 s (7×7×7 k-mesh) on 4 vCPUs (Intel Xeon).", "r²SCAN single point with band energies, 2 runs (4 atoms, 6×6×6 k-mesh): 4 s (bands at 2 k-points) and 6 s (bands at 45 k-points) on 4 vCPUs (Intel Xeon).", "r²SCAN+SOC single point with band energies (4 atoms, 5×5×5 k-mesh, with a search for the band edges over many further k-points): 5 s on 16 vCPUs (Intel Xeon).", "Together these used 2.5 vCPU-minutes."]}}